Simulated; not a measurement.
{"formula": "NdBi2O4Br", "space_group": "P4/mmm", "property": "point defect", "of": {"defect": "O on Br's site"}, "method": {"name": "HSE06 supercell at one k-point, with the atoms held where r²SCAN left them after a search in PBEsol, and corrected for its size", "program": "VASP 6.6.1, with our DFT code for the band gap and the permittivities, and pydefect 0.10.1 for the correction"}, "notes": ["Charges from +3 to −1 were calculated, in a supercell of 64 atoms whose images lie 11.2 Å apart. There, at one mean-value k-point, away from Γ, VASP relaxed 17 defect structures with PBEsol, and then, with r²SCAN, the best at each charge that the defect held. A relaxation stops, often at its first step in the second functional, once it is predicted to gain under 4 meV more in the first or 8 meV in the second, and that gain is counted. One that runs out of steps may have up to 50 meV left. The size correction (after Kumagai and Oba) uses a static permittivity of 15 to 35 by axis.", "The remaining notes are on the crystal's structure and ground state.", "Nd is calculated as trivalent, with its 4f electrons held in the core, so their moment and levels are left out. Its PAW file is pslibrary's, regenerated with an added f projector that was set by agreement with VASP.", "The gap in r²SCAN is typically 20 to 30% too narrow, by our tests.", "With spin–orbit coupling a gap in r²SCAN is usually too narrow, so it needn't be nearer the real one than the gap without.", "The ground state's values with spin–orbit coupling are our DFT code's without it, plus the changes that VASP finds in r²SCAN, since our DFT code can't add it with our PAW files that hold 4f electrons in the core."], "caution": "Some of these results are doubtful; see the notes after them.", "values": {"host_band_gap_eV": 2.14, "stable_charges": [1, -1], "transition_levels": [{"charges": "+1/-1", "above_valence_band_eV": 1.02, "below_conduction_band_eV": 1.12}]}, "structure": {"cell": {"a": 3.945, "c": 9.344}, "sites": [["Nd", "1a", 0, 0, 0], ["Bi", "2h", 0.5, 0.5, 0.272], ["O", "4i", 0, 0.5, 0.1571], ["Br", "1b", 0, 0, 0.5]], "relaxed_in": "r²SCAN", "starting_structure": "a measured one from the Crystallography Open Database"}, "ground_state": {"method": "r²SCAN", "program": "our DFT code", "energy_above_hull_meV_per_atom": 0, "magnetic_order_without_4f_moments": "none"}, "notes_on_the_results": {"notes": ["VASP then ran HSE06 on five of the defect's structures and on the perfect cell, with the atoms held. Those are the states that were stable in r²SCAN or might become so, and the hybrid hasn't tested any other charge. The valence-band top is the perfect cell's highest level, moved by r²SCAN's step from its k-point to the true top, and the gap of 2.1 eV is HSE06's by our DFT code. These values leave out spin–orbit coupling, which narrows the ground state's gap by 0.17 eV. The 4f electrons of Nd are held in the core, so any band edge, level or trapping that they would bring is left out.", "As the Fermi level rises through the gap, the defect's charge goes from +1 to −1. (+1/−1) lies 1.02 eV above the valence-band top and 1.12 eV below the conduction-band bottom. It takes more than one electron at once (negative U), and there the charge 0 lies 0.35 eV higher.", "Counting from the valence-band top, the study from r²SCAN's energies, in the same gap, has (+1/−1) at 0.89 eV.", "At a charge of −1, it has 4 Bi at 2.19 to 3.66 Å, 4 O at 2.71 to 3.67 Å, 3 Br at 3.36 to 4.05 Å and 1 Nd at 3.94 Å, where Br had 8 Bi at 3.51 Å, 8 O at 3.76 Å, 4 Br at 3.95 Å and 2 Nd at 4.67 Å (of which 1 Nd is now 5.62 Å away, 4 Bi are now 3.78 to 4.61 Å away, 4 O are now 4.22 to 4.95 Å away and 1 Br is now 4.81 Å away), and lies 1.2 Å off the site. At a charge of +1, it has 1 Br at 1.83 Å, 4 Bi at 2.88 to 2.96 Å and 2 O at 3.17 to 3.26 Å, where Br had 8 Bi at 3.51 Å, 8 O at 3.76 Å, 4 Br at 3.95 Å and 2 Nd at 4.67 Å (of which 2 Nd are now 5.14 to 5.22 Å away, 4 Bi are now 5.14 to 5.18 Å away, 6 O are now 4.34 to 5.33 Å away and 3 Br are now 4.48 to 6.17 Å away), and lies 2.3 Å off the site.", "At a charge of +3, HSE06 leaves a force of 1.0 eV/Å, net of any in the perfect cell, on an atom of a localised state that misses being stable by 0.20 eV, so that state might gain up to some tenths of an eV by relaxing.", "At a charge of +1 it has moved so far that it is really an interstitial beside a vacancy. Only the nearest neighbours are listed, so longer bonds may be left out.", "The remaining notes are on the crystal's structure and ground state.", "The ground state's band edges weren't searched for again with spin–orbit coupling, so its gap with that may be too wide."], "on_the_method": {"known_error": "This sort of defect wasn't checked systematically, but donors' levels deeper than 0.1 eV were 0.3 eV from measured ones on average, and anion vacancies' 0.5 eV."}}, "run_times": {"this_property": ["Our DFT code, r²SCAN single point, 2 runs (8 atoms): 5 s (64 k-points) and 6 s (256 k-points) on 4 vCPUs (Intel Xeon).", "Our DFT code, HSE06 single point with band energies (8 atoms, 64 k-points, bands at 1 k-point): 20 s on 16 vCPUs (Intel Xeon).", "Our DFT code, r²SCAN single point with band energies (8 atoms, 128 k-points, bands at 4 k-points): 5 s on 4 vCPUs (AMD EPYC).", "Our DFT code, r²SCAN DFPT Γ-point phonons, permittivity and Born charges with their ground state (8 atoms, 100 k-points, 400-point k-mesh for the field's response in a reduced basis, 1,176-point k-mesh for the sum of the electric susceptibility): 61 s on 16 vCPUs (AMD EPYC).", "pydefect, finite-size charge corrections, 26 runs: 2 to 4 s each on 4 vCPUs, summing to 73 s.", "Its runs, timed or not, include those on the perfect crystal, and the semilocal search for the defect's structures."]}}